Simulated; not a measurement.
{"step": "Ni(dmap)2* → Ni(CH3N(CH3)CH2C(CH3)O)(dmap)* + H*", "covered_by": "H*, 4 in the cell, or 2.6 a nm²", "abbreviations": {"dmap": "1-dimethylamino-2-propoxide, C5H12NO"}, "face": "NiSi(111)", "about": "Part of a network of reactions for the thermal atomic layer deposition of NiSi on itself. The slab was cut from the crystal at rev-vdW-DF2's lattice (a = 5.156, b = 3.364, c = 5.600 Å), and is 8.2 Å thick, with its lowest 57% of atoms held and Ni and Si outermost. In rev-vdW-DF2 it had the lowest surface energy, by only 1 to 3%, of 39 endings of 9 low-index faces that aren't polar, each in its smallest cell, at chemical potentials midway between those of the film's equilibria with its two neighbouring solids. In rev-vdW-DF2's tests of this slab with Cl, CO and an adatom, a finer k-mesh than the energies' moved an energy of adsorption by up to 0.01 eV (0.8%), a wider cell (where the site was the same) by 0.009 eV (0.7%), and more held layers by 0.03 eV (2.3%), where the percentages are of those energies' mean size.", "method": "Plane-wave PAW DFT in our DFT code. rev-vdW-DF2 made the structures and vibrations, from starts that learned potentials proposed, and r²SCAN+rVV10, optB88-vdW and RPBE are single points on those structures. optB88-vdW is close kin to rev-vdW-DF2, so their agreement shows little. RPBE has no dispersion, so it binds large fragments too weakly, to the slab and to each other. A star marks what is adsorbed. Energies are electronic, with no zero-point energy unless they say so. PET-MAD ran with D3 dispersion. The slab is Ni56Si64, with its lowest 68 atoms held, in a cell of 1.54 nm² by 27.5 Å, with a dipole correction. Its k-mesh is 2×2 shifted for structures and 3×3 shifted for energies, which are extrapolated from a Gaussian smearing of 0.2 eV. Each energy had a search for lower electronic states. rev-vdW-DF2's also tested for a magnet, and the other methods have spin only where it found one. In a bond or a structure the slab's atoms are marked (s) and the layer's (l), and z is from the slab's highest atom under the layer alone. Atoms count as bonded within 1.22 times the sum of their covalent radii plus 0.1 Å, and hollows of different stacking aren't told apart. Wavenumbers are with the slab held still, so by the reduced mass the stretch of a bond to one of its atoms is too low, by up to about half where that atom is much the lighter. The layer is held still too, so the stretch of a heavy atom's bond to one of its light atoms can be several times too low. The layer's copies are spectators, and whatever the equation names is added to them. Every structure has that same count, which stay whole on the slab but are arranged anew, and its energy is taken against the layer alone, as its own search arranged it, which needn't be the lowest way. What is added can squeeze the spectators into the rest of a small cell, which can cost more than on a wide face at this coverage. Only a metal atom that is added, bare or in a complex, may bond to spectators, and not if one of its ligands is their like. Any other bond to one counts as another species, and so as another step. Whether such a layer would form, or last at a process's temperature, isn't tested here. Each reactant and product is at its lowest found, in a cell of its own with the whole layer. But Ni(dmap)2* was sought by landing the free molecule, so a lower form may lie behind a barrier. A path may pass through such a form, and the values still count from the given one.", "the_layer_alone_in_rev-vdW-DF2": {"copies_by_their_bonds": {"H to 1 Si": 4}}, "search": "The learned potential PET-MAD began 18 scans and 40 guesses with the bonds half made, tried tops in 96 further arrangements of the spectators, and refined the lowest. A further search put DFT's top on the clean face among the spectators. Another search began from a low pose of Ni(dmap)2* that DFT had relaxed. DFT tried only the lowest few paths, and a lower one may exist. Moves between sites, of the spectators too, are taken to be faster than the step.", "known_errors": ["Against 15 barriers of small molecules on Ru, Rh, Ir and NiAl, derived from measurements (three are those of functionals that match molecular beams, one of them RPBE), the mean absolute error was 0.41 eV (46% of the mean size) in rev-vdW-DF2, 0.50 (55%) in r²SCAN+rVV10, 0.35 (39%) in optB88-vdW and 0.16 (18%) in RPBE. On average rev-vdW-DF2 put the 7 from the gas 0.56 eV (77%) too low, the 5 splittings on the surface 0.29 eV (31%) too low and the 3 recombinations 0.28 eV (22%) too high. In rev-vdW-DF2, 29 differences between them of over 0.2 eV (0.87 on average) were 58% off, and 86% had the right sign. So rev-vdW-DF2 missed our pass mark (0.2 eV and 25%, with differences under 50% off and 85% right in sign). RPBE met it. Trends between faces are barely tested. No measured case had a halogen, a precursor or a large ligand, or was on Mo or a silicide.", "In all 26 whole reactions that were checked against tabulated enthalpies (of metal halides, carbonyls and RuO₄), all four methods put the way from the gaseous precursor to the film too far uphill, by a mean 1.6 to 1.9 eV a molecule (47% to 57% of the mean size). Their spread doesn't show this error, and how it's shared among the steps is unknown.", "That check is of clean faces. Among spectators only two values were checked, water's binding among O on Ru and CO's barrier to burning among O on Rh (with 0.44 of a layer, against the measured 0.5), and the mean absolute error was 0.18 eV (20% of the mean size) in rev-vdW-DF2, 0.33 (37%) in r²SCAN+rVV10, 0.18 (21%) in optB88-vdW and 0.27 (30%) in RPBE. These are too few for a pass.", "A lower arrangement may exist. A fragment that is no step's reactant has seldom had such a start.", "Of 161 random states and tops on covered faces, a search twice as long from another seed found one lower by over 0.1 eV for 29 (18%), by 1.12 eV at most, and only a higher one for 25. It found one for 1 of the 2 that had none.", "In 14 random cases with no spin in the narrower cells, VASP's r²SCAN+rVV10 gave the saddles' heights over their two ends within 0.008 eV of this program's on average (1.0% of their mean size), and 0.04 eV at worst."], "outcome": "The top is a saddle that was converged on DFT's forces, with a negative curvature along its mode. DFT relaxations from its two sides gave the structures before and after it. Those could stop at 0.05 eV/Å, so either may be a shelf and no true minimum.", "top_above_the_reactants_eV": {"covered": {"rev-vdW-DF2": 1.76, "r²SCAN+rVV10": 1.87, "optB88-vdW": 1.84, "RPBE": 1.99, "range": "0.23 eV, 12% of their mean size (0.11 eV without RPBE)"}, "clean": {"rev-vdW-DF2": 1.87, "r²SCAN+rVV10": 1.96, "optB88-vdW": 1.97, "RPBE": 2.04}}, "top_above_the_free_molecule_eV": {"covered": {"rev-vdW-DF2": -2.23, "r²SCAN+rVV10": -2.41, "optB88-vdW": -2.3, "RPBE": 0.11, "range": "2.52 eV, 143% of their mean size (0.18 eV without RPBE)", "signs": "differ, but only by RPBE's"}, "clean": {"rev-vdW-DF2": -2.84, "r²SCAN+rVV10": -3.11, "optB88-vdW": -2.9, "RPBE": -0.68}}, "rise_of_the_top_from_the_clean_face_eV": {"rev-vdW-DF2": 0.61, "r²SCAN+rVV10": 0.7, "optB88-vdW": 0.6, "RPBE": 0.79, "range": "0.19 eV, 28% of their mean size (0.10 eV without RPBE)", "signs": "agree"}, "entrance": "PET-MAD pressed the molecule through the layer onto the slab and lifted it off in several ways, and DFT relaxed only the highest point of the lowest one or two, with the height of its centre held and springs that keep its bonds from stretching far, which can raise it. A point whose layer then moved by over 0.8 Å is passed over, so the easiest way in may be lower. It lay 3.0 Å from the slab, and at -0.50 eV against the free molecule in rev-vdW-DF2. So no clear barrier over the gas was seen, but the potential may hide one further in.", "rates": {"about": "By transition-state theory, at kT/h over the highest in free energy of the top and the two sides, with no tunnelling, diffusion or count of equivalent paths. Where two fragments meet, a constant is per site, and is to be multiplied by both coverages. The adsorbate's atoms vibrate harmonically on a rigid slab, with imaginary modes and those under 50 cm⁻¹ raised to that, which understates the entropy of what is loosely bound. They leave out the layer's own vibrations and the entropy of its arrangements. The products apart have no energy here, so no rise to them is counted.", "°C": [200, 300, 400], "forward": {"rev-vdW-DF2_zero_point_change_to_the_top_eV": -0.19, "rev-vdW-DF2_prefactor_over_the_top_at_300_°C_per_s": "3.8e+12", "log10_rate_constant_per_s": {"rev-vdW-DF2": [-4.2, -1.2, 0.9], "r²SCAN+rVV10": [-5.4, -2.2, 0.1], "optB88-vdW": [-5.0, -1.9, 0.3], "RPBE": [-6.6, -3.2, -0.8], "range": [2.4, 2.0, 1.7], "range_without_RPBE": [1.2, 1.0, 0.8]}}, "from_the_gas": {"about": "Of an ideal gas that is trapped at every collision, and then either leaves or takes this step, on 15 sites a nm². It assumes a free way to where the path begins, which may be a ready hole in the layer, so the real chance may be orders of magnitude lower.", "collisions_per_site_and_s_at_10_Pa": [5000.0, 4500.0, 4200.0], "log10_chance_per_collision_if_the_way_in_is_free": {"rev-vdW-DF2": [0.0, 0.0, 0.0], "r²SCAN+rVV10": [0.0, 0.0, 0.0], "optB88-vdW": [0.0, 0.0, 0.0], "RPBE": [-5.1, -5.0, -4.9], "range": [5.1, 5.0, 4.9], "range_without_RPBE": [0.0, 0.0, 0.0]}}}, "in_rev-vdW-DF2": {"apart": {"Ni(dmap)2*": "Ni to 2 Ni and 3 Si; O to 1 Si (×2)", "H*": "H to 1 Si"}, "along_the_path": {"before": {"eV_against_the_top_on_the_structures_mesh": -1.76, "parting_C25–H26_Å": 1.11, "bonded": "Ni to 2 Ni and 3 Si; O to 1 Si (×2)"}, "top": {"eV_against_the_top_on_the_structures_mesh": 0.0, "parting_C25–H26_Å": 1.61, "bonded": "Ni to 2 Ni and 3 Si; O to 1 Si (×2); H to 1 Ni and 1 Si"}, "after": {"eV_against_the_top_on_the_structures_mesh": -1.2, "parting_C25–H26_Å": 3.41, "bonded": "Ni to 2 Ni and 3 Si; O to 1 Si (×2); C to 1 Si; H to 1 Ni and 1 Si"}}, "at_the_top": {"bonds_to_the_slab_Å": {"Ni1–Si(s)": [2.16, 2.25, 2.52], "Ni1–Ni(s)": [2.61, 2.75], "O8–Si(s)": [1.7], "H26–Ni(s)": [1.68], "H26–Si(s)": [1.74], "O27–Si(s)": [1.71]}, "own_bonds_Å": {"C2–C6": 1.52, "Ni1–O8": 2.15, "C6–O8": 1.46, "C6–C9": 1.53, "C9–N12": 1.46, "N12–C13": 1.46, "N12–C17": 1.46, "C21–C25": 1.52, "C25–O27": 1.41, "C25–C28": 1.53, "Ni1–N31": 2.1, "C28–N31": 1.5, "N31–C32": 1.48, "N31–C36": 1.49}, "bader_charge_e": -1.89, "bader_charges_e": {"Ni1": -0.04, "C2": 0.03, "C6": 0.45, "O8": -1.33, "C9": 0.34, "N12": -0.95, "C13": 0.33, "C17": 0.32, "C21": 0.02, "C25": 0.32, "O27": -1.32, "C28": 0.29, "N31": -0.92, "C32": 0.3, "C36": 0.28}, "work_function_eV": {"the_layer_alone": 4.91, "with_it": 3.64}, "wavenumbers_cm-1": "818i 36 45 69 79 89 103 108 119 128 145 162 170 182 192 209 210 220 225 245 250 264 269 277 302 310 315 329 343 383 385 406 433 462 472 485 492 535 601 620 792 827 838 853 895 907 911 918 934 956 998 1014 1026 1031 1036 1066 1076 1078 1084 1109 1135 1137 1154 1167 1179 1214 1246 1246 1268 1295 1322 1323 1348 1350 1359 1384 1388 1393 1403 1405 1418 1420 1422 1424 1425 1431 1433 1435 1435 1437 1439 1448 1450 1461 2797 2803 2815 2817 2893 2902 2913 2917 2948 2959 2961 2963 2983 2992 3005 3010 3011 3015 3015 3023 3032 3041 3091", "to_the_nearest_spectators_Å": ["H16–H(l) 2.34", "H7–H(l) 2.34", "H38–H(l) 3.08"], "structure_Å": "Ni1 0.00 0.00 1.07; C2 2.83 1.64 3.51; H3 3.67 1.79 4.22; H4 2.77 2.52 2.86; H5 1.90 1.58 4.10; C6 3.07 0.39 2.68; H7 4.04 0.49 2.16; O8 2.05 0.32 1.65; C9 3.07 -0.91 3.48; H10 3.48 -0.72 4.50; H11 2.03 -1.23 3.61; N12 3.80 -1.98 2.81; C13 3.30 -3.30 3.19; H14 2.24 -3.39 2.90; H15 3.38 -3.49 4.29; H16 3.86 -4.08 2.66; C17 5.23 -1.88 3.05; H18 5.48 -1.97 4.14; H19 5.61 -0.92 2.69; H20 5.76 -2.67 2.51; C21 -1.70 -3.22 2.93; H22 -1.93 -4.23 2.56; H23 -0.60 -3.14 2.96; H24 -2.09 -3.13 3.96; C25 -2.33 -2.20 2.01; H26 -1.52 -2.88 0.80; O27 -3.59 -2.65 1.55; C28 -2.50 -0.78 2.56; H29 -3.02 -0.84 3.55; H30 -3.17 -0.24 1.88; N31 -1.26 0.05 2.74; C32 -0.51 -0.40 3.94; H33 -1.18 -0.40 4.83; H34 -0.11 -1.40 3.80; H35 0.31 0.30 4.12; C36 -1.71 1.44 3.00; H37 -0.83 2.08 3.13; H38 -2.28 1.81 2.14; H39 -2.33 1.48 3.91; Ni(s) 0.62 0.18 -1.60; Si(s) -0.55 1.69 -0.30; Si(s) -1.26 -1.37 -0.02; Ni(s) 0.95 -2.02 -0.28; Si(s) 2.28 -0.09 0.01; Ni(s) -1.36 -3.60 -0.70; Si(s) -3.59 -3.23 -0.05; H(l) 3.16 -5.97 1.47; H(l) 4.61 2.53 1.18; H(l) -5.00 3.08 1.47"}}, "notes_on_the_results": {"doubts": ["In rev-vdW-DF2 1 of 6 starts of Ni(dmap)2* on the clean face didn't stay as they were. The lowest of those became Ni(dmap)* + dmap*, 0.53 eV above the given state, which may be short-lived."]}, "run_times": ["a search for a fragment's layers with the learned potential PET-MAD (157 atoms): 5,716 s on 16 vCPUs (Intel Xeon).", "anneals by molecular dynamics, and relaxations with a learned potential, and not DFT (124 atoms): 100 s on one shared H100.", "relaxations with a learned potential, and not DFT (124 atoms): 1 s on one shared H100.", "rev-vdW-DF2 relaxation of a slab in our DFT code, 5 runs (124 atoms): 77 to 241 s each on 16 vCPUs (AMD EPYC, Intel Xeon).", "rev-vdW-DF2 single point on a slab in our DFT code, with a search for lower electronic states, 4 runs (124 to 163 atoms): 57 to 1,510 s each on 16 vCPUs (AMD EPYC, Intel Xeon).", "a search for a fragment's poses with the learned potential PET-MAD (159 atoms): 4,550 s on 16 vCPUs (Intel Xeon).", "a search for a step's saddles with the learned potential PET-MAD, 4 runs (159 to 163 atoms): 2,073 to 4,275 s each on 16 vCPUs (AMD EPYC, Intel Xeon).", "a search for a fragment's poses among spectators with the learned potential PET-MAD (163 atoms): 1,862 s on 16 vCPUs (Intel Xeon).", "rev-vdW-DF2 search for a saddle and its ends in our DFT code, with the learned potential PET-MAD choosing the steps, 2 runs (163 atoms): 1,942 to 2,151 s each on 16 vCPUs (AMD EPYC).", "r²SCAN+rVV10 single point on a slab in our DFT code, with a search for lower electronic states, 2 runs (124 to 163 atoms): 301 to 454 s each on 16 vCPUs (Intel Xeon).", "optB88-vdW single point on a slab in our DFT code, with a search for lower electronic states, 2 runs (124 to 163 atoms): 85 to 131 s each on 16 vCPUs (AMD EPYC).", "RPBE single point on a slab in our DFT code, with a search for lower electronic states, 2 runs (124 to 163 atoms): 65 to 105 s each on 16 vCPUs (AMD EPYC, Intel Xeon).", "rev-vdW-DF2 force constants of an adsorbate by finite differences in our DFT code, 7 runs (163 atoms): 888 to 1,964 s each on 16 vCPUs (AMD EPYC, Intel Xeon)."]}